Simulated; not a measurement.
{"formula": "AgMgInSe3", "space_group": "Cm", "property": "phonon spectrum", "method": {"name": "harmonic phonons by finite displacements in r²SCAN+rVV10", "program": "The DFT code for the forces and phonopy 4.13 for the dynamical matrices, with our own scripts for the force constants, their interpolation and the sums", "known_error": "In our tests of r²SCAN on insulators without moments, the highest optical frequency at Γ, without any longitudinal shift, was typically 1.3% from the measured one (91 crystals) and the entropy at 298 K 1.2% (62), with nine in ten within about 6 and 4%, but one soft polar mode was 30% too low. Those tests had phonopy's usual interpolation, and not this one, which hasn't been tested against measurement. It's least sure for the softest sound waves, which it can make too stiff or too soft, and so for the displacements, above all in layers, chains or molecules."}, "notes": ["The force constants are from frozen waves at 14 distinct wavevectors, on a superlattice that is at least 12 Å across.", "The LO–TO splitting is from Born charges and ε∞ found by perturbation theory with r²SCAN.", "The optical frequencies at Γ are without the shift of the longitudinal modes.", "The sums over the modes are given whether or not the crystal survives to each temperature, and leave out anharmonicity and thermal expansion.", "An instability between the calculated wavevectors could be missed, as could a weak one to a uniform strain.", "The Debye temperature is that of a Debye spectrum with the same mean frequency, and can lie far from the usual one, which rests on the sound waves.", "Wavevectors q are in the reciprocal axes of the conventional cell.", "The remaining notes are on the crystal's structure and ground state.", "r²SCAN+rVV10 puts Cu's and Ag's filled d levels too high, so such a compound's gap is typically 0.6 to 1.1 eV too narrow, and can close."], "values": {"has_imaginary_modes": false, "highest_frequency_cm-1": 322, "optical_frequencies_at_gamma_cm-1": [28, 57, 61, 69, 131, 135, 147, 151, 179, 183, 208, 225, 262, 284, 301], "highest_longitudinal_frequency_at_gamma_cm-1": 322, "frequencies_at_zone_boundary_cm-1": {"q = (1, 0, 0)": [19, 30, 34, 46, 56, 57, 81, 108, 138, 149, 150, 178, 184, 212, 237, 273, 284, 315], "q = (0, 0, 1/2)": [22, 31, 40, 43, 54, 54, 85, 119, 130, 151, 156, 172, 183, 216, 233, 277, 284, 307], "q = (1, 0, 1/2)": [22, 31, 40, 41, 54, 54, 91, 112, 131, 151, 154, 174, 183, 218, 231, 270, 284, 315], "q = (1/2, 1/2, 0)": [28, 36, 44, 58, 63, 80, 116, 128, 140, 162, 169, 179, 190, 206, 226, 267, 292, 297], "q = (1/2, 1/2, 1/2)": [29, 31, 42, 60, 66, 73, 126, 131, 138, 162, 167, 181, 190, 204, 225, 264, 290, 298]}, "dispersion_cm-1": {"(ζ, 0, 0)": {"ζ = 0": [0, 0, 0, 28, 57, 61, 69, 133, 137, 147, 151, 179, 183, 213, 231, 270, 284, 316], "ζ = 1/4*": [7, 14, 25, 28, 56, 60, 68, 130, 138, 148, 151, 179, 183, 212, 232, 271, 284, 315], "ζ = 1/2": [14, 25, 29, 44, 56, 58, 66, 123, 138, 148, 150, 178, 184, 212, 234, 272, 284, 315], "ζ = 3/4*": [18, 30, 33, 45, 56, 59, 73, 114, 138, 149, 150, 178, 184, 212, 236, 273, 284, 315], "ζ = 1": [19, 30, 34, 46, 56, 57, 81, 108, 138, 149, 150, 178, 184, 212, 237, 273, 284, 315]}, "(0, ζ, 0)": {"ζ = 0": [0, 0, 0, 28, 57, 62, 69, 131, 135, 147, 156, 179, 199, 208, 225, 262, 301, 301], "ζ = 1/4*": [22, 34, 36, 52, 66, 73, 91, 133, 138, 149, 165, 174, 200, 207, 224, 262, 296, 300], "ζ = 1/2": [30, 34, 44, 54, 63, 82, 115, 133, 137, 163, 169, 178, 190, 206, 226, 267, 291, 297], "ζ = 3/4*": [27, 35, 43, 53, 56, 76, 107, 118, 135, 152, 162, 172, 197, 205, 231, 267, 292, 306], "ζ = 1": [19, 30, 34, 46, 56, 57, 81, 108, 138, 149, 150, 178, 184, 212, 237, 273, 284, 315]}, "(0, 0, ζ)": {"ζ = 0": [0, 0, 0, 28, 57, 61, 69, 132, 138, 150, 151, 179, 183, 209, 232, 282, 284, 305], "ζ = 1/8*": [11, 14, 27, 29, 56, 60, 67, 130, 137, 149, 151, 179, 183, 210, 232, 282, 284, 305], "ζ = 1/4*": [19, 25, 32, 49, 54, 58, 64, 126, 135, 150, 151, 178, 183, 212, 232, 280, 284, 306], "ζ = 3/8*": [22, 31, 37, 45, 54, 56, 77, 122, 132, 151, 153, 174, 183, 215, 233, 278, 284, 307], "ζ = 1/2": [22, 31, 40, 43, 54, 54, 85, 119, 130, 151, 156, 172, 183, 216, 233, 277, 284, 307]}}, "density_of_states": {"bin_width_cm-1": 20, "percent_of_modes": [1, 13, 11, 9, 2, 3, 11, 7, 10, 6, 6, 6, 0, 6, 8, 3, 0]}, "mean_frequency_cm-1": 146, "mean_frequency_by_element_cm-1": {"Ag": 73, "Mg": 248, "In": 123, "Se": 143}, "debye_temperature_of_the_mean_frequency_K": 279, "widest_gap_cm-1": 25, "branch_groups": [{"branches": 9, "range_cm-1": [0, 140], "kinetic_energy_percent": {"Se": 45, "Ag": 29, "In": 20}}, {"branches": 6, "range_cm-1": [147, 237], "kinetic_energy_percent": {"Se": 73, "In": 20}}, {"branches": 3, "range_cm-1": [262, 322], "kinetic_energy_percent": {"Mg": 80, "Se": 20}}], "zero_point_energy_meV_per_atom": 27.1, "vibrational_free_energy_meV_per_atom": {"50 K": 25, "100 K": 19, "200 K": -7, "298 K": -44, "600 K": -200, "1000 K": -466}, "vibrational_entropy_J_per_K_mol_atoms": {"50 K": 8.0, "100 K": 17.4, "200 K": 31.3, "298 K": 40.4, "600 K": 57.4, "1000 K": 70.0}, "isochoric_heat_capacity_J_per_K_mol_atoms": {"50 K": 10.1, "100 K": 17.1, "200 K": 22.2, "298 K": 23.6, "600 K": 24.6, "1000 K": 24.8}, "isochoric_specific_heat_at_298_K_J_per_g_K": 0.293, "mean_on_site_force_constant_N_per_m": {"Ag": 49, "Mg": 98, "In": 140, "Se": 119}, "rms_displacement_along_one_axis_at_298_K_Å": {"Ag": 0.201, "Mg": 0.14, "In": 0.131, "Se": 0.137}, "rms_displacement_along_one_axis_at_0_K_Å": {"Ag": 0.058, "Mg": 0.062, "In": 0.044, "Se": 0.048}, "rms_displacement_by_axis_at_298_K_Å": {"Ag": {"a": 0.196, "b": 0.215, "c": 0.198}, "Mg": {"a": 0.139, "b": 0.139, "c": 0.139}, "In": {"a": 0.133, "b": 0.127, "c": 0.134}, "Se": {"a": 0.134, "b": 0.145, "c": 0.132}}}, "structure": {"cell": {"a": 14.105, "b": 4.231, "c": 6.042, "beta": 115.62}, "sites": [["Ag", "2a", 0, 0, 0], ["Mg", "2a", 0.3367, 0, 0.3397], ["In", "2a", 0.6652, 0, 0.652], ["Se", "2a", 0.1716, 0, 0.9194], ["Se", "2a", 0.4973, 0, 0.2547], ["Se", "2a", 0.8312, 0, 0.5721]], "relaxed_in": "r²SCAN+rVV10", "starting_structure": "a calculated one, made by putting other elements into a structure from the Materials Project or the Crystallography Open Database and relaxing it with the learned potential PET-OMat"}, "ground_state": {"method": "r²SCAN+rVV10", "program": "dft", "energy_above_hull_meV_per_atom": 26, "magnetic_order": "none"}, "notes_on_the_results": {"notes": ["For the interpolation, each force constant, apart from the dipoles' part, which is summed by Ewald's method, is shared among its pair's periodic images, with weights that fall as the seventh power of their distance, and the shares are then adjusted to meet Born and Huang's conditions of rotational invariance and zero stress. That leaves the modes at the superlattice's own wavevectors as they were calculated.", "The zone's boundary is listed only where a wave doubles the cell. The softest mode there has 54% of its kinetic energy on Ag and 37% on Se, and moves the atoms mostly along b. Ag moves furthest.", "The dispersion's lines are in the reciprocal axes of the conventional cell, and run from Γ up to the wave that doubles the primitive cell. A point with * is interpolated, which is least sure for the lowest branches, and can make a real mode imaginary, or an imaginary one real. At ζ = 0 the longitudinal modes have their shift for that direction."]}, "run_times": {"this_property": ["r²SCAN+rVV10 single point (6 atoms, 384 k-points): 51 s on 4 vCPUs (AMD EPYC).", "r²SCAN+rVV10 single point, 78 runs: from 13 s (6 atoms, 384 k-points) to 49 s (12 atoms, 192 k-points) on 16 vCPUs (AMD EPYC), summing to 35 min.", "r²SCAN+rVV10 single point, 132 runs: from 21 s (12 atoms, 192 k-points) to 2.4 min (24 atoms, 96 k-points) on 16 vCPUs, summing to 2.2 h.", "r²SCAN DFPT permittivity and Born charges with their ground state (6 atoms, 243 k-points, further k-points of its own for the field's response): 55 s on 16 vCPUs (AMD EPYC).", "phonopy, phonon spectrum and thermal properties from given force constants (6 atoms): 3 s on 4 vCPUs (AMD EPYC).", "phonopy, phonon spectrum and thermal properties from given force constants (6 atoms): 7 s on 1 vCPU (Intel Xeon).", "phonopy, phonon density of states from given force constants (6 atoms): 3 s on 1 vCPU (Intel Xeon).", "phonopy, phonon dispersion from given force constants (6 atoms): 1 s on 1 vCPU (Intel Xeon).", "Together these used 45 vCPU-hours."]}}